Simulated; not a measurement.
{"formula": "SrPdAuZn", "space_group": "R3m", "property": "Mössbauer parameters", "of": {"nucleus": "197Au"}, "method": {"name": "r²SCAN", "program": "dft", "known_error": "Those of linear gold(I) were 11 to 38% too small, and those of square-planar gold(III) up to 1.9 mm/s off, most of all where the measured one is near zero."}, "notes": ["Spin–orbit coupling is left out, which can move the gradients at and beside Au. In our tests it moved some heavy elements' by next to nothing, and Bi's in Bi₂Se₃ by over half.", "The line was fitted to shifts from −1.47 to +2.45 mm/s, so one outside that range may be further off."], "values": {"sites": {"Au": {"isomer_shift_mm_per_s": null, "quadrupole_splitting_mm_per_s": 2.42, "Vzz_1e21_V_per_m2": 22.8, "asymmetry": 0, "Vzz_axis": "along c"}}}, "structure": {"cell": {"a": 4.45, "c": 15.83}, "sites": [["Sr", "3a", 0, 0, 0], ["Pd", "3a", 0, 0, 0.1996], ["Au", "3a", 0, 0, 0.7974], ["Zn", "3a", 0, 0, 0.5087]], "relaxed_in": "r²SCAN", "starting_structure": "a calculated one from the Alexandria database"}, "ground_state": {"method": "r²SCAN", "program": "dft", "energy_above_hull_meV_per_atom": 83, "magnetic_order": "none"}, "notes_on_the_results": {"notes": ["The parameters are for atoms at rest. Velocities are for the γ ray of 77.3 keV. The splitting has the sign of eQVzz, for the ground level's tabulated quadrupole moment Q of +547 mb (Stone, IAEA, INDC(NDS)-0833, 2021).", "At Au the isomer shift comes out as +4.92 mm/s.", "By Löwdin's projections in the DFT code, Au's d orbitals hold 9.73 electrons, and dxy + dx²−y² − (dxz + dyz)/2 − dz² is −0.02, with z along the axis of Vzz. These counts move charge from anions to cations, so they compare only between sites with like neighbours, and to about 0.03 electron. A positive imbalance makes Vzz more positive, but uneven p orbitals, which aren't counted, often outweigh it.", "The isomer shift is against a source in Pt, from the density at the nucleus by a straight line that is fitted to the measured shifts of 12 sites. It misses those by nearly a fifth of their range, so the shift isn't given as a value."]}, "run_times": {"this_property": ["r²SCAN single point with electric field gradients (4 atoms, 12,800 k-points): 56 s on 4 vCPUs (AMD EPYC).", "r²SCAN single point with electric field gradients on a coarser k-mesh as a check (4 atoms, 5,324 k-points): 86 s on 4 vCPUs (Intel Xeon).", "r²SCAN single point (4 atoms, 2,560 k-points): 72 s on 4 vCPUs (Intel Xeon).", "Together these used 14 vCPU-minutes."]}}